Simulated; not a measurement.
{"formula": "KTl2Cl4", "space_group": "C2/m", "property": "spin–orbit splittings at the band edges", "method": {"name": "r²SCAN with spin–orbit coupling", "program": "dft", "known_error": "In our tests on 11 semiconductors with no atom heavier than tellurium, r²SCAN's split-off energies were typically 5% under the measured ones (in Carrier and Wei, arXiv:cond-mat/0403409), while its gaps are usually too narrow, and its spin splittings have had only one test against measurement (Sakano et al., arXiv:1205.3005)."}, "notes": ["The bands, and so the gap, were made self-consistent with spin–orbit coupling, with no atom moved.", "The crystal has an inversion, which with time reversal keeps every level twofold, so no band's spins are split.", "Coordinates of k are in the reciprocal axes of the conventional cell.", "The remaining notes are on the crystal's structure and ground state.", "The gap of a halide in r²SCAN+rVV10 is typically 25 to 35% too narrow, by our tests."], "values": {"r²SCAN_gap_without_the_coupling_eV": 1.74, "r²SCAN_gap_with_the_coupling_eV": 1.76, "valence_top_at": "zone-boundary point k = (0, 0, 0.5)", "conduction_bottom_at": "Γ", "valence_spin_splitting_meV": 0, "valence_spin_splitting_coefficient_α_eV_Å": 0, "conduction_spin_splitting_meV": 0, "conduction_spin_splitting_coefficient_α_eV_Å": 0}, "structure": {"cell": {"a": 12.322, "b": 9.885, "c": 9.467, "beta": 129.09}, "sites": [["K", "4i", 0.3649, 0, 0.5786], ["Tl", "2a", 0, 0, 0], ["Tl", "2c", 0, 0, 0.5], ["Tl", "4e", 0.25, 0.25, 0], ["Cl", "4i", 0.2602, 0, 0.7945], ["Cl", "4i", 0.3192, 0, 0.2341], ["Cl", "8j", 0.0631, 0.1769, 0.3531]], "relaxed_in": "r²SCAN+rVV10", "starting_structure": "a calculated one from the Alexandria database"}, "ground_state": {"method": "r²SCAN+rVV10", "program": "dft", "energy_above_hull_meV_per_atom": 67, "magnetic_order": "none"}, "notes_on_the_results": {"notes": ["Without the coupling, neither edge is a threefold level that lies clear of the other bands, so no split-off energy is given."]}, "run_times": {"this_property": ["r²SCAN single point (14 atoms, 24 k-points): 12 s on 4 vCPUs (Intel Xeon).", "r²SCAN single point (14 atoms, 100 k-points): 8 s on 16 vCPUs (Intel Xeon).", "r²SCAN single point with band energies, 2 runs (14 atoms, 24 k-points): 5 s (bands at 80 k-points) and 21 s (bands at 39 k-points) on 16 vCPUs.", "r²SCAN+SOC single point with band energies (14 atoms, 24 k-points, with a search for the band edges over many further k-points): 21 s on 16 vCPUs (Intel Xeon).", "Together these used 15 vCPU-minutes."]}}